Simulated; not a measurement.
{"formula": "Nd3ReO7", "space_group": "Cmcm", "property": "band gap and magnetic moments under pressure", "method": {"name": "r²SCAN, from cells of slightly less and more volume with the shape and atoms relaxed, at 0 K", "program": "our DFT code", "known_error": "In our tests of r²SCAN on nine mostly stiff crystals without moments, the gap's dE/d ln V was on average 1.0 eV from the measured one and its dE/dP 7 meV per GPa, though a soft crystal's error per GPa can be many times that, and those tests say nothing of a magnet's slopes; none of those tests used our PAW files with 4f in the core."}, "notes": ["With 4f held in the core, the band edges are those of the other electrons, and the real crystal may have a 4f level between them.", "The values leave out spin–orbit coupling.", "The remaining notes are on the crystal's structure and ground state.", "Nd is calculated as trivalent, with its 4f electrons held in the core, so their moment and levels are left out. Its PAW file is pslibrary's, regenerated with an added f projector that was set by agreement with VASP.", "r²SCAN can choose the wrong magnetic order, or give one to a crystal that really has none."], "caution": "Some of these results are doubtful; see the notes after them.", "structure": {"cell": {"a": 10.906, "b": 7.416, "c": 7.639}, "sites": [["Nd", "4a", 0, 0, 0], ["Nd", "8g", 0.221, 0.3059, 0.25], ["Re", "4b", 0, 0.5, 0], ["O", "4c", 0, 0.4222, 0.25], ["O", "8g", 0.1309, 0.0249, 0.25], ["O", "16h", 0.1253, 0.3154, 0.5383]], "relaxed_in": "r²SCAN", "starting_structure": "a measured one from the Crystallography Open Database"}, "values": {"gap_slope_with_pressure_meV_per_GPa": -0.7, "gap_slope_with_log_volume_eV": 0.1, "least_direct_gap_slope_with_log_volume_eV": -0.04, "log_moment_slope_with_log_volume": 0.27, "hydrostatic_bulk_modulus_GPa": 139}, "ground_state": {"method": "r²SCAN", "program": "our DFT code", "energy_above_hull_meV_per_atom": 40, "band_gap_eV": 0.42, "magnetic_order_without_4f_moments": "antiferromagnetic"}, "notes_on_the_results": {"notes": ["With 2% less and more volume (steps of 0.02 in ln V), and the shape and atoms relaxed, in the same magnetic order, the pressure changes by +2.87 and −2.69 GPa, which is a bulk modulus of 139 GPa. Each 1% of volume changes a by 0.14%, b by 0.53% and c by 0.32%.", "The r²SCAN gap changes by −2 meV when squeezed and by +2 meV when stretched, so dE/d ln V is 0.10 eV and dE/dP is −0.7 meV per GPa.", "The least direct gap changes by +1 meV when squeezed and by −1 meV when stretched, so its dE/d ln V is −0.04 eV and its dE/dP is 0.3 meV per GPa.", "The integral of the spin density's size, which is 0.16 μB per atom, changes by −0.57% when squeezed and by +0.53% when stretched, so d ln m/d ln V is 0.27.", "A slope of under 1 eV in the volume is within the method's error, so even its sign is unsure.", "The remaining notes are on the crystal's structure and ground state.", "Without a U, the gap in r²SCAN of a compound with moments on an open d shell can be several times too narrow.", "The ground state leaves out spin–orbit coupling, which is strong on Re, and can change or remove the moments, and with them the order and any gap."]}, "run_times": {"this_property": ["Our DFT code, r²SCAN relaxation in a fixed cell, 6 runs (22 atoms, 128 k-points, spin-polarised): from 31 s (2 steps) to 59 s (5 steps) on 16 vCPUs (AMD EPYC), summing to 4.4 min.", "Our DFT code, r²SCAN single point with band energies, 3 runs (22 atoms, 128 k-points, bands at 43 k-points, spin-polarised): 26 to 38 s each on 16 vCPUs (AMD EPYC), summing to 91 s.", "Together these used 94 vCPU-minutes."]}}